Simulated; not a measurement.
{"formula": "CsS3", "space_group": "P-1", "property": "spin–orbit splittings at the band edges", "method": {"name": "r²SCAN with spin–orbit coupling", "program": "dft", "known_error": "In our tests on 11 semiconductors with no atom heavier than tellurium, r²SCAN's split-off energies were typically 5% under the measured ones (in Carrier and Wei, arXiv:cond-mat/0403409), while its gaps are usually too narrow, and its spin splittings have had only one test against measurement (Sakano et al., arXiv:1205.3005)."}, "notes": ["The bands, and so the gap, were made self-consistent with spin–orbit coupling, with no atom moved.", "The crystal has an inversion, which with time reversal keeps every level twofold, so no band's spins are split.", "Coordinates of k are in the reciprocal axes of the conventional cell.", "The remaining notes are on the crystal's structure and ground state.", "The gap in r²SCAN+rVV10 is typically 20 to 30% too narrow, by our tests."], "values": {"r²SCAN_gap_without_the_coupling_eV": 1.8, "r²SCAN_gap_with_the_coupling_eV": 1.8, "valence_top_at": "near k = (0.46, −0.39, 0.21)", "conduction_bottom_at": "zone-boundary point k = (0, 0.5, 0)", "valence_spin_splitting_meV": 0, "valence_spin_splitting_coefficient_α_eV_Å": 0, "conduction_spin_splitting_meV": 0, "conduction_spin_splitting_coefficient_α_eV_Å": 0}, "structure": {"cell": {"a": 4.598, "b": 9.148, "c": 11.563, "alpha": 85.32, "beta": 84.54, "gamma": 89.32}, "sites": [["Cs", "2i", 0.0491, 0.3292, 0.403], ["Cs", "2i", 0.1024, 0.6957, 0.1128], ["S", "2i", 0.2015, 0.0097, 0.7082], ["S", "2i", 0.3598, 0.213, 0.133], ["S", "2i", 0.3604, 0.9677, 0.8712], ["S", "2i", 0.4163, 0.6078, 0.8322], ["S", "2i", 0.4702, 0.3479, 0.6468], ["S", "2i", 0.495, 0.1365, 0.5994]], "relaxed_in": "r²SCAN+rVV10", "starting_structure": "a measured one from the Crystallography Open Database"}, "ground_state": {"method": "r²SCAN+rVV10", "program": "dft", "energy_above_hull_meV_per_atom": 0, "magnetic_order": "none"}, "notes_on_the_results": {"notes": ["Without the coupling, neither edge is a threefold level that lies clear of the other bands, so no split-off energy is given."]}, "run_times": {"this_property": ["r²SCAN single point (16 atoms, 20 k-points): 10 s on 4 vCPUs (AMD EPYC).", "r²SCAN single point (16 atoms, 84 k-points): 10 s on 16 vCPUs (AMD EPYC).", "r²SCAN single point with band energies, 2 runs (16 atoms, 20 k-points): 10 s (bands at 30 k-points) and 15 s (bands at 98 k-points) on 16 vCPUs (AMD EPYC).", "r²SCAN single point with band energies (16 atoms, 20 k-points, bands at 15 k-points): 15 s on 4 vCPUs (AMD EPYC).", "r²SCAN+SOC single point with band energies (16 atoms, 20 k-points, with a search for the band edges over many further k-points): 19 s on 16 vCPUs (AMD EPYC).", "Together these used 16 vCPU-minutes."]}}